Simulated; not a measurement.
{"property": "capture of carriers at a defect's level", "host": "α-Al₂O₃", "formula": "Al2O3", "space_group": "R-3c", "defect": "Ca on a site of Al next to N on a site of O", "symbol": "Ca_Al–N_O", "level": "(+1/0)", "series": ["Capture at the levels of Ca_Al–N_O in α-Al₂O₃", "Capture at the (+1/0) level of Ca_Al in α-Al₂O₃, alone and with a neighbouring defect", "Capture at the (+1/0) level of N_O in α-Al₂O₃, alone and with a neighbouring defect"], "method": "Every value is calculated by DFT, and not measured, in our plane-wave PAW DFT code. Each is under its method's name: the screened hybrid HSE06; DD-r²SCAN, which is r²SCAN with a share of 1/ε∞ = 0.322 of unscreened exact exchange; the middle-range hybrid HISS; or plain r²SCAN, whose gap is too narrow. The cell has 190 sites, on r²SCAN's lattice, with one mean-value k-point and smooth cutoffs centred on 510 eV (HSE06 and HISS) and 540 eV (DD-r²SCAN and r²SCAN). Each charge's start came from a search of many sites, shapes and spins in r²SCAN and HSE06, on an earlier build. HSE06 relaxed those starts. To find two states that a downhill path joins, one charge's structure is then given the other charge and relaxed. Each method relaxed both states at those spins, and followed each along the line through the minima, with closed shells kept unpolarised. Lower electronic states were searched for at both minima's structures, and not at the other points. The points take a looser SCF tolerance than the default, which moved a test's energy by under 0.2 meV. Where the carrier leaves its orbital on the defect, the difference of the two curves is extended as a straight line. Levels have Kumagai and Oba's correction (Phys. Rev. B 89, 195205), and count from that method's own band edges. The ions beyond the cell are added, as a second vibration that a point charge displaces, to the relaxation energies, Huang–Rhys factors, light, barriers and cross-sections. Cross-sections follow Alkauskas, Yan and Van de Walle (Phys. Rev. B 90, 075202), on each method's anharmonic curves. All take HSE06's electron–phonon coupling with the bands within 26 meV of the edge, uncorrected for the cell's charge, and a point charge's Sommerfeld factor at HSE06's harmonic mean mass. That analysis is by our own code. There is no spin–orbit coupling, dispersion term, vibrational entropy or narrowing of the gap by vibrations.", "lab_check": {"result": "This kind missed most of the marks that were set before it was compared with measurements. Only its levels passed. The figures are HSE06's, mostly for Si, Ge and GaN, and no gate oxide or silicon nitride was checked.", "levels": "Passed in HSE06 and DD-r²SCAN, and missed in the other two. 55 of 57 were found, and missed by 0.13 eV on average (10% of the gap), and by up to 0.67. DD-r²SCAN's missed by 0.13, HISS's by 0.18 and r²SCAN's by 0.28. Differences within a host missed by 0.14 eV, which is 90% of their mean size, though those over 0.2 eV had the right sign in 93% of pairs. The only three in oxides (Ga₂O₃ and ZnO) were all about 0.4 eV too shallow (34 to 71% of their depth). HSE06's gaps of GaN and AlN are 8% too narrow, and the other hybrids' 5 to 16% too wide. Oxides' gaps may be further off.", "relaxation_energies": "Missed. 20 were too large by 0.17 eV on average (53% of the measured mean), as an offset and not a factor, and the other hybrids' were larger still. In GaN about 0.07 eV of that comes from how the measured ones are defined. Changes within a host were good to 28%, and those over 0.1 eV had the right sign in 96% of pairs. Ten phonon energies were 37% too low, largely as they leave out the ions beyond the cell.", "light": "Missed. All 16 energies were too low, by 0.45 eV on average (17%; DD-r²SCAN's missed by 12% and HISS's by 11%) and by up to 1.3 in ZnO, though changes over 0.2 eV within a host all had the right sign. Ten widths in GaN were within 11% on average, but their order was unreliable.", "cross_sections": "Missed badly. 30 of 44 got a value. The 16 that release under three times their relaxation energy were off by a median factor of 10, and by up to 10⁵. The other 14 were off by a median factor of about 6,000, and by up to 10¹⁰ or more, nearly all too low, as were all 7 at attractive centres.", "barriers": "Missed. The cross-sections' own had a value for only 11, which missed by 0.02 eV on average, or as much as their size. Of the 16 classical barriers on the curves, 8 were under 0.1 eV, and the rest were 0.12 to 2.3 eV. So a high barrier or a small cross-section here doesn't show that the real capture is slow."}, "known_error": "A random sample, of 69 levels of 25 defects, was repeated in HSE06 in a cell about twice as large, at one k-point. In gaps over 2 eV the levels moved by 0.3% of the gap on average, the relaxation energies by 1.5% of their mean and the barriers by 5% of theirs. In narrower gaps those were 1.3%, 7% and 27%, the last mostly in a few cases. Cross-sections typically moved under twofold, but at worst by over 10⁵ (in Ge). By the later, fuller set of those repeats, about one in nine distances between the minima, and one in seven Huang–Rhys factors, moved by 10% or more. Searching 26 crossings in all coordinates changed their barriers by about 20% of their mean, and lowered 5 by over 0.1 eV. In a small cell, VASP's HSE06 repeated 172 sums of the two relaxation energies to 0.3% of their mean in the wider gaps, and to 0.5% in the narrower. In one more it ended in another electronic state, and was 55% higher. A barrier that rests on an extended curve is rough. Searching 61 defects again, with three times the random moves, found a lower state at 7 of their 183 stable charges (4%).", "definitions": "Q is the mass-weighted distance along the straight line from the higher charge's minimum (x = 0) to the lower's (x = 1). A charge's relaxation energy is its energy at the other's structure above its own minimum. Its phonon energy is from the cell's curvature along Q about that minimum, and its Huang–Rhys factor counts the phonons in its relaxation. A barrier on the curves is the least classical energy at which the two states meet, with the carrier at its band's edge. Tunnelling or a crossing off the line can make a real activation energy far lower, and a repulsive centre's field adds to it. Marcus's is (released − λ)²/4λ, for the mean relaxation energy λ, where the two are within twofold. A capture is inverted if it releases more than the final charge's relaxation energy. Light's energies are vertical ones, between the level and that band's edge. They're given where they lie in the gap and both charges keep the carrier on the defect, and don't show that it glows. A width is at half height, for a Gaussian. It takes one vibration along the line for all those in the cell, and so is narrower than they would give wherever soft and stiff ones both take part. A cross-section is for direct capture by many phonons alone, into one final structure, and is the coefficient over √(3kT/m), with the density-of-states mass. It leaves out capture through excited or hydrogen-like states, other vibrations, Auger capture and light, so a real one can be far larger. The carrier is taken to be in its band, though many oxides trap holes by themselves. A host's atom between the sites, with an empty site beside it, has sometimes just swung aside by about 1 Å, with its bonds whole. A small v is a vacancy.", "notes_with_values_in_HSE06_unless_they_name_another_method": ["Some of these results are doubtful; see the notes after them."], "band_gap_eV": {"HSE06": 8.11, "DD-r²SCAN": 10.15, "HISS": 9.45, "r²SCAN": 7.15}, "level_above_valence_band_eV": {"HSE06": 1.5, "DD-r²SCAN": 2.54, "HISS": 2.05, "r²SCAN": 0.75}, "distance_between_the_minima_u½Å": {"HSE06": 3.23, "DD-r²SCAN": 3.44, "HISS": 3.36, "r²SCAN": 3.06}, "longest_move_of_an_atom_Å": {"HSE06": 0.5, "DD-r²SCAN": 0.53, "HISS": 0.52, "r²SCAN": 0.47}, "part_of_each_relaxation_energy_from_ions_beyond_the_cell_eV": 0.39, "states": [{"charge": 1, "net_spin_μB": 1, "structure_in_HSE06": "One N lies between the sites, with 1 O at 1.41 Å, 2 Al at 1.88 to 1.90 Å and 1 Ca at 2.40 Å. One Ca lies 0.48 Å from a 6-fold site of Al, with 5 O at 2.10 to 2.50 Å and 1 N at 2.40 Å. A 4-fold site of O is empty, 1.10 Å from the N and 1.44 Å from the Ca. Those two atoms are 2.40 Å apart.", "relaxation_is_a_rough_one_from_an_extended_curve_in": "r²SCAN", "relaxation_energy_eV": {"HSE06": 1.63, "DD-r²SCAN": 1.86, "HISS": 1.87, "r²SCAN": 1.58}, "phonon_energy_meV": {"HSE06": 33, "DD-r²SCAN": 33, "HISS": 33, "r²SCAN": 32}, "Huang_Rhys_factor": {"HSE06": 42.0, "DD-r²SCAN": 48.0, "HISS": 48.0, "r²SCAN": 40.0}}, {"charge": 0, "net_spin_μB": 0, "structure_in_HSE06": "One N lies 0.70 Å from a 4-fold site of O, with 1 O at 1.55 Å, 3 Al at 1.87 to 1.94 Å and 1 Ca at 2.21 Å. One Ca lies 0.39 Å from a 6-fold site of Al, with 5 O at 2.09 to 2.41 Å and 1 N at 2.21 Å. Those two atoms are 2.21 Å apart.", "relaxation_energy_eV": {"HSE06": 2.39, "DD-r²SCAN": 2.58, "HISS": 2.55, "r²SCAN": 2.24}, "phonon_energy_meV": {"HSE06": 51, "DD-r²SCAN": 52, "HISS": 52, "r²SCAN": 51}, "Huang_Rhys_factor": {"HSE06": 43.0, "DD-r²SCAN": 46.0, "HISS": 45.0, "r²SCAN": 40.0}}], "electron_capture": {"reaction": "Ca_Al–N_O(+1) + e⁻ → Ca_Al–N_O(0)", "centre": "attractive", "energy_released_eV": {"HSE06": 6.62, "DD-r²SCAN": 7.61, "HISS": 7.4, "r²SCAN": 6.4}, "barrier_on_the_curves_eV": {"HSE06": "over 2.5", "DD-r²SCAN": "over 2.5", "HISS": "over 2.5", "r²SCAN": "over 2.5"}, "Marcus's_barrier_eV": {"HSE06": "over 2.5", "DD-r²SCAN": "over 2.5", "HISS": "over 2.5", "r²SCAN": "over 2.5"}, "emitted_light_eV": {"HSE06": 4.23, "DD-r²SCAN": 5.03, "HISS": 4.84, "r²SCAN": 4.16}, "its_width_at_0_K_eV": {"HSE06": 0.78, "DD-r²SCAN": 0.78, "HISS": 0.79, "r²SCAN": 0.78}, "absorbed_light_that_frees_the_carrier_eV": {"DD-r²SCAN": 9.47, "HISS": 9.26}, "doubts_on_the_cross_section": "An attractive centre often captures much faster through its hydrogen-like states.", "direct_multiphonon_cross_section_at_300_K_cm²": {"HSE06": "under 1e-24", "DD-r²SCAN": "under 1e-24", "HISS": "under 1e-24", "r²SCAN": "under 1e-24"}, "in_HSE06": {"coupling_eV_per_u½Å": 0.023, "coupling_taken_at": "Ca_Al–N_O(0)", "Sommerfeld_factor_at_300_K": 10.0}}, "hole_capture": {"reaction": "Ca_Al–N_O(0) + h⁺ → Ca_Al–N_O(+1)", "centre": "neutral", "energy_released_eV": {"HSE06": 1.5, "DD-r²SCAN": 2.54, "HISS": 2.05, "r²SCAN": 0.75}, "barrier_rests_on_an_extended_curve_in": "DD-r²SCAN, HISS and r²SCAN", "barrier_on_the_curves_eV": {"HSE06": 0.01, "HISS": 0.01}, "Marcus's_barrier_eV": {"HSE06": 0.03, "DD-r²SCAN": 0.01, "HISS": 0.0, "r²SCAN": 0.18}, "emitted_light_eV": {"DD-r²SCAN": 0.68, "HISS": 0.18}, "absorbed_light_that_frees_the_carrier_eV": {"HSE06": 3.88, "DD-r²SCAN": 5.12, "HISS": 4.61, "r²SCAN": 2.99}, "doubts_on_the_cross_section": "A value over 2.0e-14 cm² passes what s-wave scattering allows at 300 K, so it only shows that the capture is very fast.", "direct_multiphonon_cross_section_at_300_K_cm²": {"HSE06": 3.8e-14, "DD-r²SCAN": 4.3e-15, "HISS": 3.5e-14, "r²SCAN": 4.2e-16}, "its_range_among_the_hybrids_in_decades": 0.9, "in_HSE06": {"coupling_eV_per_u½Å": 0.038, "coupling_taken_at": "Ca_Al–N_O(+1)", "Sommerfeld_factor_at_300_K": 1.0, "coefficient_at_300_K_cm³_per_s": 3e-07, "cross_section_cm²": {"150 K": 5.7e-14, "450 K": 2.8e-14}, "its_activation_energy_near_300_K_eV": -0.02}}, "agreement_between_methods": {"the_level_lies": {"in the gap's lower half": "HSE06, DD-r²SCAN, HISS and r²SCAN"}, "the_lower_barrier_on_the_curves_is": {"the hole's": "HSE06, DD-r²SCAN, HISS and r²SCAN"}, "the_electron's_capture_is": {"inverted": "HSE06, DD-r²SCAN, HISS and r²SCAN"}, "the_hole's_capture_is": {"not inverted": "HSE06 and r²SCAN", "inverted": "DD-r²SCAN and HISS"}, "range_of_λ_among_the_hybrids_as_percent_of_its_mean": 10}, "atoms_in_HSE06": {"orbital_that_takes_the_carrier": "By Löwdin's projections at x = 0.4 and one k-point, which can make like atoms differ, it has 52% on N1 (mostly p), 22% on O4 (mostly p) and 7% on O1 (mostly p), and 0% on the half of the atoms that is furthest from the defect.", "bonds_and_near_distances_that_change_most_Å_from_+1_to_0": ["Al3–N1 2.489 → 1.936", "Al2–O4 2.513 → 2.157", "Al2–O1 2.349 → 2.017", "N1–O4 2.18 → 2.48", "Al4–O1 2.068 → 2.328", "Al1–O1 2.309 → 2.065", "N1–Ca1 2.399 → 2.215"], "columns": "atom | place at x = 0, in Å from the defect's middle | move to x = 1, in Å | moments at x = 0 and 1, in μB | Bader charges likewise", "nearest_atoms": ["N1 | -0.14 1.13 0.12 | -0.28 -0.41 0.07 | 0.52 0.00 | -0.91 -1.36", "Ca1 | 0.38 -1.18 -0.28 | 0.02 -0.09 -0.05 | 0.01 0.00 | 1.56 1.54", "O1 | -0.41 2.52 0.15 | -0.03 -0.24 -0.01 | 0.09 0.00 | -1.04 -1.19", "Al1 | 0.58 1.30 1.84 | -0.02 0.01 -0.18 | 0.01 0.00 | 2.57 2.57", "Al2 | 0.46 1.33 -1.68 | 0.04 0.00 0.31 | 0.01 0.00 | 2.56 2.57", "Al3 | -2.09 -0.02 1.15 | 0.08 0.05 -0.09 | 0.03 0.00 | 2.56 2.57", "O2 | 2.38 -1.57 0.22 | 0.03 0.01 -0.01 | 0.00 0.00 | -1.67 -1.68", "O3 | -0.56 -3.00 0.20 | -0.02 -0.03 0.01 | 0.00 0.00 | -1.67 -1.68", "O4 | 2.03 1.30 0.28 | -0.04 0.02 -0.08 | 0.23 0.00 | -1.52 -1.71", "O5 | -1.05 -1.41 -2.06 | -0.01 -0.03 -0.02 | 0.00 0.00 | -1.69 -1.69", "O6 | 1.25 -0.13 -2.13 | -0.01 0.03 0.01 | 0.00 0.00 | -1.70 -1.70", "O7 | -2.83 1.32 0.17 | -0.10 0.03 0.00 | 0.02 0.00 | -1.71 -1.73", "Al4 | 0.51 4.12 1.08 | 0.03 0.03 0.04 | 0.01 0.00 | 2.59 2.58"]}, "curves_in_HSE06": {"columns": "x | Q in u½Å | the cell's energy in eV above its own minimum, of Ca_Al–N_O(+1) | of Ca_Al–N_O(0). Brackets mark a point that the curve leaves out, as one charge's electrons are changing their state there or before it, and a dash one that wasn't obtained.", "points": ["-1.26 | -4.08 | 2.609 | 7.770", "-0.95 | -3.07 | 1.416 | 6.028", "-0.65 | -2.09 | 0.622 | 4.525", "-0.33 | -1.07 | 0.155 | 3.185", "0.00 | 0.00 | 0.000 | 1.990", "0.20 | 0.65 | 0.051 | 1.375", "0.40 | 1.29 | 0.202 | 0.844", "0.60 | 1.94 | 0.450 | 0.413", "0.80 | 2.58 | 0.799 | 0.115", "1.00 | 3.23 | 1.238 | 0.000", "1.23 | 3.97 | (1.656) | 0.189", "1.40 | 4.51 | – | 0.636", "1.56 | 5.05 | – | 1.439", "1.73 | 5.58 | – | 2.644"]}, "host_crystal": {"primitive_cell_Å": ["-4.7596 0.0000 0.0000", "2.3798 -4.1219 0.0000", "-2.3798 1.3740 4.3321"], "supercell_matrix": [[-2, -3, -1], [0, 2, -1], [3, 0, -1]], "nearest_image_Å": 12.7, "means_over_directions_in_r²SCAN": {"optical_permittivity": 3.1, "static_permittivity": 10.1, "mean_longitudinal_optical_phonon_meV": 108}, "masses_of_one_band_and_valley_in_HSE06": {"electron": {"density_of_states": 0.38, "harmonic_mean": 0.38}, "hole": {"density_of_states": 2.1, "harmonic_mean": 0.9}}}, "notes_on_the_results": {"notes_with_values_in_HSE06_unless_they_name_another_method": ["In Ca_Al–N_O(+1), N has left its site.", "Ca_Al–N_O(+1) is never the lowest charge (a negative U), by at least 0.62 eV: +3 and 0 are equal at 2.11 eV from the valence band's edge.", "In r²SCAN the carrier changes its orbital on the defect between the minima. The curves keep to one orbital, so barriers beyond that change are less sure."]}, "run_times": ["HSE06 relaxation and search for lower electronic states in our DFT code, 3 runs (190 atoms): 22 to 25 s each on one H100.", "HSE06 in our DFT code: both charges' relaxations, the points of both curves, and the searches for lower electronic states (190 atoms): 153 s on one H100.", "HSE06 relaxation of the perfect supercell, and band edges in the primitive cell, in our DFT code (190 atoms): 22 s on one H200.", "HSE06 electron–phonon couplings with the band edges in our DFT code (190 atoms): 108 s on one H100.", "DD-r²SCAN in our DFT code: both charges' relaxations, the points of both curves, and the searches for lower electronic states (190 atoms): 225 s on one H100.", "DD-r²SCAN relaxation of the perfect supercell, and band edges in the primitive cell, in our DFT code (190 atoms): 14 s on one H200.", "HISS in our DFT code: both charges' relaxations, the points of both curves, and the searches for lower electronic states (190 atoms): 306 s on one H100.", "HISS relaxation of the perfect supercell, and band edges in the primitive cell, in our DFT code (190 atoms): 28 s on one H200.", "r²SCAN in our DFT code: both charges' relaxations, the points of both curves, and the searches for lower electronic states (190 atoms): 648 s on 32 vCPUs (Intel Xeon 6975P-C).", "r²SCAN relaxation of the perfect supercell, and band edges in the primitive cell, in our DFT code (190 atoms): 12 s on 32 vCPUs (AMD EPYC)."]}